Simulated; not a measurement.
{"formula": "HfMoCr", "space_group": "Imma", "property": "relaxed structure and formation energy", "method": {"name": "r²SCAN", "program": "dft", "known_error": "On magnetic metals in our tests, it missed measured formation enthalpies by 0.08 eV per atom and volumes by 2% on average. Its competing phases and elements may have used any of our builds. Put on one zero, their energies agreed within 0.13 meV per atom in nine of ten, but about one magnetic run in fifty ended in another state."}, "notes": ["A learned potential took the relaxation's first steps, and DFT finished it. No distortion of lower symmetry was looked for, except any that an order of spins or orbitals brings, so the crystal may be unstable against one.", "The values with spin–orbit coupling rest on a further run, with no atom moved and the spins started along c. All the others leave it out.", "The hull is built from a list of measured and predicted phases of these elements, in the same method. Most of those were relaxed by a learned potential and then loosely by DFT, which in a few left the potential's cell as it was.", "In our tests the cohesive energies of 22 transition metals missed by 0.4 eV per atom on average, and a compound carries its elements' errors in proportion.", "The states at the Fermi level are averaged over about 0.1 eV.", "Our list of phases has no other structure of this formula, so none was compared.", "r²SCAN puts the magnetic metals Cr, Fe and Co too low in energy beside many of their compounds, so one that has been made can seem unstable, most of all where that element is among its competing phases. In our tests, the formation energies of CoSb, Co₂P, Zr₂Co, HfCo₂, FeGe, FeSi and Cr₃Si lay about 0.1 to 0.2 eV per atom above measured ones, but those of Pt's alloys with Cr or Fe (CrPt₃, FePt, FePt₃ and Fe₃Pt) lay about as far below.", "r²SCAN can give a metal moments that are too large, or that the real one lacks, and can choose the wrong order."], "structure": {"cell": {"a": 5.165, "b": 5.176, "c": 7.488}, "sites": [["Hf", "4e", 0, 0.25, 0.6247], ["Mo", "4a", 0, 0, 0], ["Cr", "4c", 0.25, 0.25, 0.25]], "relaxed_in": "r²SCAN", "before_relaxation": {"source": "a calculated one from the Alexandria database", "space_group": "Imma", "cell": {"a": 5.149, "b": 5.272, "c": 7.308}, "sites": [["Hf", "4e", 0, 0.25, 0.6229], ["Mo", "4a", 0, 0, 0], ["Cr", "4c", 0.25, 0.25, 0.25]]}}, "values": {"formation_energy_eV_per_atom": -0.03, "energy_above_hull_meV_per_atom": 53, "cohesive_energy_eV_per_atom": 5.19, "band_gap_eV": 0.0, "states_at_fermi_level_per_eV_per_atom": 0.56, "unenhanced_sommerfeld_coefficient_mJ_per_K2_per_mol_of_atoms": 1.33, "density_g_per_cm3": 10.83, "volume_Å3_per_atom": 16.68, "magnetic_order": "antiferromagnetic", "kind_of_order_is_decided_in_this_method": true, "net_moment_μB_per_formula_unit": 0.0, "formation_energy_with_spin_orbit_eV_per_atom": -0.032, "band_gap_with_spin_orbit_eV": 0.0, "states_at_fermi_level_with_spin_orbit_per_eV_per_atom": 0.56, "dimensions_of_bonding": 3, "is_polar": false, "nearest_neighbours_Å": {"Cr–Cr": 2.58, "Mo–Mo": 2.59, "Hf–Mo": 3.04}, "neighbours": {"Hf": "6 Mo (4 at 3.04 and 2 at 3.09 Å), 6 Cr (4 at 3.04 and 2 at 3.09 Å) and 4 Hf at 3.19 Å", "Mo": "2 Mo at 2.59 Å, 4 Cr at 2.62 Å and 6 Hf (4 at 3.04 and 2 at 3.09 Å) [icosahedron]", "Cr": "2 Cr at 2.58 Å, 4 Mo at 2.62 Å and 6 Hf (4 at 3.04 and 2 at 3.09 Å) [icosahedron]"}, "lowest_mixture_of_other_formulas": [{"formula": "HfMo2", "space_group": "Fd-3m", "share_of_atoms": 0.5, "formation_energy_eV_per_atom": -0.166, "structure_is_from": "the Materials Project"}, {"formula": "Cr", "share_of_atoms": 0.333}, {"formula": "Hf", "share_of_atoms": 0.167}], "energy_above_that_mixture_meV_per_atom": 53}, "notes_on_the_results": {"notes": ["The formation energy is relative to hcp Hf, bcc Mo and antiferromagnetic bcc Cr."]}, "run_times": {"relaxation_and_ground_state": ["The learned potential PET-OMat, first guess at the structure, which DFT may not use (6 atoms): 7 s on 4 vCPUs (AMD EPYC).", "r²SCAN single point, 10 runs (6 atoms): from 8 s (8×8×8 k-mesh, light settings) to 36 s (8×8×8 k-mesh, spin-polarised, light settings) on 4 vCPUs (AMD EPYC), summing to 3.5 min.", "r²SCAN single point, 19 runs (spin-polarised): from 12 s (12 atoms, 216 k-points, light settings) to 51 s (24 atoms, 128 k-points, light settings) on 16 vCPUs (AMD EPYC), summing to 8.4 min.", "r²SCAN relaxation, 2 runs (6 atoms): 17 s (432 k-points, 5 steps) and 23 s (7×7×7 k-mesh, 6 steps) on 4 vCPUs (AMD EPYC).", "r²SCAN relaxation, 5 runs: from 12 s (6 atoms, 10×10×10 k-mesh, 4 steps) to 31 s (12 atoms, 200 k-points, spin-polarised, 6 steps) on 16 vCPUs (AMD EPYC), summing to 98 s.", "r²SCAN single point, 2 runs (6 atoms, spin-polarised, light settings): 44 s (400 k-points) and 45 s (432 k-points) on 4 vCPUs (AMD EPYC).", "r²SCAN single point with band energies (12 atoms, 480 k-points, bands at 205 k-points, spin-polarised): 60 s on 16 vCPUs (AMD EPYC).", "r²SCAN single point with density of states (12 atoms, 96 k-points, 768-point k-mesh for the density of states, spin-polarised): 24 s on 16 vCPUs (AMD EPYC).", "r²SCAN+SOC single point with density of states (12 atoms, 96 k-points, 768-point k-mesh for the density of states): 74 s on 16 vCPUs (AMD EPYC).", "Together these used 3.8 vCPU-hours."]}}